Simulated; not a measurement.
{"formula": "PbCdGe2Cl8", "space_group": "P-1", "property": "Bader charges", "method": {"name": "r²SCAN+rVV10, with Bader's analysis of the density", "program": "our DFT code", "known_error": "In our tests on over 100 crystals, our DFT code's and VASP's mean charges of an element differed by 0.01 e in the median, and by about 0.3 e at most, in perchlorates, where our DFT code's match a calculation with all the electrons."}, "notes": ["A Bader charge is not an oxidation state: in a salt it's usually smaller, and in an alloy it also counts how the atoms share the space.", "Our own script averages the atoms' charges, and gives any maximum of the density on a bond between two like atoms of a non-metal or metalloid to those atoms.", "The values leave out spin–orbit coupling.", "The remaining notes are on the crystal's structure and ground state.", "Without spin–orbit coupling, the gap in r²SCAN+rVV10 of a halide of Tl or Pb is typically about 10% too narrow.", "With spin–orbit coupling a gap in r²SCAN+rVV10 is usually too narrow, so it needn't be nearer the real one than the gap without."], "structure": {"cell": {"a": 5.946, "b": 6.667, "c": 8.336, "alpha": 89.13, "beta": 90.58, "gamma": 88.18}, "sites": [["Pb", "1a", 0, 0, 0], ["Cd", "1b", 0, 0, 0.5], ["Ge", "2i", 0.4841, 0.4537, 0.2616], ["Cl", "2i", 0.2122, 0.8163, 0.278], ["Cl", "2i", 0.2425, 0.3313, 0.4598], ["Cl", "2i", 0.287, 0.8794, 0.7356], ["Cl", "2i", 0.2615, 0.3544, 0.0403]], "relaxed_in": "r²SCAN+rVV10", "starting_structure": "a calculated one from the Alexandria database"}, "values": {"mean_charges_e": {"Pb": 1.35, "Cd": 1.24, "Ge": 1.2, "Cl": -0.62}, "mean_basin_volumes_Å3": {"Pb": 24.8, "Cd": 16.2, "Ge": 19.0, "Cl": 31.1}}, "ground_state": {"method": "r²SCAN+rVV10", "program": "our DFT code", "energy_above_hull_meV_per_atom": 57, "magnetic_order": "none"}, "run_times": {"this_property": ["Our DFT code, r²SCAN+rVV10 single point with Bader charges (12 atoms, 120 k-points): 22 s on 16 vCPUs (Intel Xeon)."]}}